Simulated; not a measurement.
{"formula": "Pb3ZrTi2O9", "space_group": "Cm", "property": "surface energy and band edges", "of": {"face": "(1 1 -1)", "terminations": ["O, with Pb at 0.43 Å, half a plane of O at 0.73 Å and Zr at 0.93 Å beneath it as cut", "half a plane of O, with Ti at 1.14 Å beneath it as cut"]}, "method": {"name": "r²SCAN on a slab", "program": "dft"}, "notes": ["The cut isn't flat, but goes round some atoms.", "The cut breaks 16.2 Pb–O (2.46 to 2.88 Å), 4.1 Ti–O (1.93 to 2.05 Å) and 4.1 Zr–O (2.09 to 2.44 Å) bonds per nm², besides 2.0 Pb–O (2.95 Å) contacts, for the two new faces together.", "The slab's two sides differ, so its energy and stress are their means, and any pair of numbers is in the order of the terminations.", "The slab is bare and stoichiometric. A learned potential (PET-OMat) chose its cut.", "The values leave out spin–orbit coupling.", "The remaining notes are on the crystal's structure and ground state.", "The gap in r²SCAN is typically 20 to 30% too narrow, by our tests."], "caution": "Some of these results are doubtful; see the notes after them.", "structure": {"cell": {"a": 10.276, "b": 5.604, "c": 7.035, "beta": 94.12}, "sites": [["Pb", "2a", 0, 0, 0], ["Pb", "2a", 0.3231, 0, 0.6337], ["Pb", "2a", 0.6577, 0, 0.3081], ["Zr", "2a", 0.6818, 0, 0.8039], ["Ti", "2a", 0.0066, 0, 0.4733], ["Ti", "2a", 0.3522, 0, 0.1323], ["O", "2a", 0.2168, 0, 0.275], ["O", "2a", 0.5385, 0, 0.9697], ["O", "2a", 0.8699, 0, 0.6121], ["O", "4b", 0.1232, 0.2377, 0.6052], ["O", "4b", 0.2997, 0.2449, 0.9496], ["O", "4b", 0.4615, 0.2527, 0.2828]], "relaxed_in": "r²SCAN", "starting_structure": "a calculated one from the Alexandria database", "slab": {"atoms": 75, "thickness_A": 20.5, "surface_cell": {"a": 5.85, "b": 8.86, "gamma": 72.1}}}, "values": {"mean_surface_energy_J_per_m2": null, "ionisation_energy_eV": null, "electron_affinity_eV": null}, "ground_state": {"method": "r²SCAN", "program": "dft", "energy_above_hull_meV_per_atom": 20, "magnetic_order": "none"}, "notes_on_the_results": {"notes": ["As cut, the slab has an electric field inside, from a polar cut or from charge that passes between its sides, and it wasn't relaxed. Another termination of this face needn't have one. Such a field tilts a slab's levels, and makes its energy depend on its thickness. So its figures are unreliable, and none is given as a value."], "on_the_method": {"known_error": "None applies, since it gives no value."}}, "run_times": {"this_property": ["The learned potential PET-OMat, first guess at the structure, which DFT may not use (15 atoms): 15 s on 4 vCPUs (AMD EPYC).", "The learned potential PET-OMat, screening and relaxations of candidate slabs, 6 runs (at most 128 atoms): from 88 s (1 face) to 15 min (13 faces) on 16 vCPUs (AMD EPYC), summing to 36 min.", "r²SCAN single point, 24 runs: from 13 s (30 atoms, 36 k-points) to 11 min (150 atoms, 35 k-points, cell with vacuum) on 16 vCPUs (AMD EPYC), summing to 60 min.", "r²SCAN single point, 5 runs (15 atoms): from 15 s (81 k-points) to 24 s (72 k-points) on 4 vCPUs (AMD EPYC), summing to 1.7 min.", "r²SCAN single point (180 atoms, 30 k-points, cell with vacuum): 9.9 min on 32 vCPUs (AMD EPYC).", "r²SCAN single point with band energies, 2 runs (15 atoms, bands at 1 k-point): 12 s (36 k-points) and 14 s (48 k-points) on 4 vCPUs (AMD EPYC).", "HSE06 single point with band energies (15 atoms, 48 k-points, bands at 4 k-points): 38 s on 16 vCPUs (AMD EPYC).", "Together these used 31 vCPU-hours.", "These runs were for 9 cuts of its faces together."]}}